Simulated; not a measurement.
{"formula": "K3AuGe4", "space_group": "Pmmn", "property": "large polarons", "method": {"name": "r²SCAN, by Fröhlich's model and Feynman's solution of it, from the band masses, the Born charges and the vibrations at Γ", "program": "dft", "known_error": "In our tests on six simple semiconductors and halides, the electrons' coupling lay within 20% of the value that follows from measurements in five (listed by Devreese, arXiv:cond-mat/0004497) and was half of it in CuCl (whose measured phonon we took from memory), and holes, edges of d or f bands and compounds of Pb, Bi or Po weren't tested."}, "notes": ["Spin–orbit coupling is left out. Where an edge is made of the levels of Au, other than s levels, it can change that carrier's mass severalfold, and the other values change with the mass.", "Masses are in electron masses, at the polar phonons' energy from each band edge, and α is the Fröhlich coupling. The model leaves out short-range forces, which can trap a carrier whatever its α.", "Here k is in the reciprocal vectors of the cell that is given.", "The remaining notes are on the crystal's structure and ground state.", "In an intermetallic compound, boride, carbide or silicide of a transition metal, the gap in r²SCAN can be too wide as well as too narrow."], "caution": "Some of these results are doubtful; see the notes after them.", "values": {"electron_frohlich_coupling": 1.2, "electron_polaron_binding_meV": 15, "electron_polaron_mass_m_e": 0.71, "hole_frohlich_coupling": null, "hole_polaron_binding_meV": null, "hole_polaron_mass_m_e": null, "mean_longitudinal_polar_phonon_meV": 12}, "structure": {"origin_choice": 2, "cell": {"a": 6.688, "b": 11.918, "c": 6.104}, "sites": [["K", "2a", 0.25, 0.25, 0.0761], ["K", "4e", 0.25, 0.0139, 0.6678], ["Au", "2b", 0.25, 0.75, 0.812], ["Ge", "4e", 0.25, 0.6346, 0.1744], ["Ge", "4f", 0.5462, 0.25, 0.5557]], "relaxed_in": "r²SCAN", "starting_structure": "a measured one from the Crystallography Open Database"}, "ground_state": {"method": "r²SCAN", "program": "dft", "energy_above_hull_meV_per_atom": 0, "magnetic_order": "none"}, "notes_on_the_results": {"notes": ["ε∞ is 8.77 and ε₀ is 12.9, and 1/ε∞ − 1/ε₀, as a mean over directions, is 0.0438. The longitudinal polar modes that screen most lie between 6 and 19 meV.", "Electrons, at the zone-boundary point k = (0.5, 0.5, 0): the conductivity mass is 0.57, and α uses ⟨√m⟩² = 0.59, over 2 bands. Summed over the polar modes, α is 1.20, and with a mean phonon of 12 meV the length √(ħ/2mω) is 23.3 Å. The polaron is bound by 14.5 meV, and its mass is 0.71. Another valley at a point near k = (0, 0, 0.07), 0.06 eV further from the gap, is left out.", "Holes, at Γ: by our interpolation, one of their bands is flat, or curves the other way, in some direction, so no mass is given, and the model isn't applied.", "Each band within 0.12 eV of an edge is calculated out to 0.4 Å⁻¹ from it, and interpolated smoothly between the calculated directions. The conductivity mass is from the carriers' mean squared speed in those bands, by Boltzmann's weights. Their kT is set to two fifths of the phonons' energy, so that a parabolic band's current would be carried at that energy.", "For the coupling and the range of masses, a band is taken as a parabola in each direction, which understates α and the polaron's mass where it flattens further out. Where it doesn't reach the phonons' energy, the parabola is fitted where it comes nearest to that, and is rough. In the coupling, a split-off band counts by its Boltzmann factor at 300 K, or is left out if it's over 0.04 eV away and flat in some direction. A polaron's mass is the conductivity mass times the factor that Feynman's whole solution gives for the ellipsoid that best fits its band.", "With so narrow a calculated gap, ε∞ and a light band's mass can be far off, and the polarons' values with them."]}, "run_times": {"this_property": ["r²SCAN DFPT Γ-point phonons, permittivity and Born charges with their ground state (16 atoms, 48 k-points, 224-point k-mesh for the density and further k-points of its own for the field's response): 5.7 min on 16 vCPUs (AMD EPYC).", "r²SCAN single point with band energies, 2 runs (16 atoms, 24 k-points, bands at 56 k-points): 14 to 16 s each on 16 vCPUs (AMD EPYC).", "r²SCAN single point with band energies, 5 runs (16 atoms, 24 k-points): from 17 s (bands at 8 k-points) to 20 s (bands at 14 k-points) on 4 vCPUs (AMD EPYC), summing to 90 s.", "r²SCAN single point with band energies (16 atoms, 24 k-points, bands at 169 k-points): 2.7 min on 4 vCPUs (Intel Xeon).", "Together these used 1.9 vCPU-hours."]}}